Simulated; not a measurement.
{"formula": "GdAlCl6", "space_group": "C2", "property": "magnetic ground state among collinear orders", "method": {"name": "r²SCAN+rVV10", "program": "dft", "known_error": "On compounds whose moments are Gd's in our tests, it told rightly whether a magnet has a net moment or is an antiferromagnet in 74 of 88, and gave a net moment to 14 of the 68 antiferromagnets. Its competing phases and elements may have used any of our builds. Put on one zero, their energies agreed within 0.13 meV per atom in nine of ten, but about one magnetic run in fifty ended in another state."}, "notes": ["The moments are spins alone, and a site's is that within a sphere whose radius is about 0.4 of its atom's shortest bond.", "The gap of a halide in r²SCAN+rVV10 is typically 25 to 35% too narrow, by our tests."], "caution": "Some of these results are doubtful; see the notes after them.", "values": {"magnetic_order": "ferromagnetic", "kind_of_order_is_decided_in_this_method": false, "net_moment_μB_per_formula_unit": 7.0, "magnetisation_T": 0.39, "site_moments_μB": {"Gd": 6.94}}, "structure": {"cell": {"a": 6.464, "b": 11.224, "c": 6.179, "beta": 110.53}, "sites": [["Gd", "2a", 0, 0, 0], ["Al", "2a", 0, 0.6686, 0], ["Cl", "4c", 0.2172, 0.6682, 0.7699], ["Cl", "4c", 0.2222, 0.815, 0.242], ["Cl", "4c", 0.2269, 0.522, 0.2389]], "relaxed_in": "r²SCAN+rVV10", "starting_structure": "a calculated one from the Open Quantum Materials Database"}, "ground_state": {"method": "r²SCAN+rVV10", "program": "dft", "energy_above_hull_meV_per_atom": 56}, "notes_on_the_results": {"notes": ["The lowest orders that were compared lie within 1 meV per magnetic atom of each other, so in this method the crystal would order only below about 10 K, if at all, unless other pairs of spins couple more strongly.", "The magnetic order is undecided, since the lowest states are too close to rank with confidence. One of them has opposed spins and no net moment, and the values are for another.", "This is the lowest state found from six collinear starts. With the full k-points, and relaxed only where that promised a gain, the best other state, in which the share of Gd–Gd pairs that are opposed is all at 6.18 Å, 2/3 at 6.47 Å and all at 7.21 Å, lies within 0.1 meV per Gd of it."]}}